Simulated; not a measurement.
{"formula": "HfNbIr6", "space_group": "P4/mmm", "property": "relaxed structure and formation energy", "method": {"name": "r²SCAN", "program": "dft", "known_error": "On alloys and other crystals with few anions or none in our tests, it missed measured formation enthalpies by 0.05 eV per atom and volumes by 1.5% on average. Its competing phases and elements may have used any of our builds. Put on one zero, their energies agreed within 0.13 meV per atom in nine of ten, but about one magnetic run in fifty ended in another state."}, "notes": ["A learned potential took the relaxation's first steps, and DFT finished it. No distortion of lower symmetry was looked for, except any that an order of spins or orbitals brings, so the crystal may be unstable against one.", "The values with spin–orbit coupling rest on a further run, with no atom moved. All the others leave it out.", "The hull is built from a list of measured and predicted phases of these elements, in the same method. Most of those were relaxed by a learned potential and then loosely by DFT, which in a few left the potential's cell as it was.", "In our tests the cohesive energies of 22 transition metals missed by 0.4 eV per atom on average, and a compound carries its elements' errors in proportion.", "The states at the Fermi level are averaged over about 0.1 eV.", "A label such as Ir1 counts that element's sites, in the structure's order.", "The formation energy is relative to hcp Hf, bcc Nb and fcc Ir.", "Our list of phases has no other structure of this formula, so none was compared."], "values": {"formation_energy_eV_per_atom": -0.78, "energy_above_hull_meV_per_atom": 0, "cohesive_energy_eV_per_atom": 7.72, "band_gap_eV": 0.0, "states_at_fermi_level_per_eV_per_atom": 0.45, "unenhanced_sommerfeld_coefficient_mJ_per_K2_per_mol_of_atoms": 1.06, "density_g_per_cm3": 19.64, "volume_Å3_per_atom": 15.06, "magnetic_order": "none", "formation_energy_with_spin_orbit_eV_per_atom": -0.772, "band_gap_with_spin_orbit_eV": 0.0, "states_at_fermi_level_with_spin_orbit_per_eV_per_atom": 0.48, "dimensions_of_bonding": 3, "is_polar": false, "nearest_neighbours_Å": {"Ir–Ir": 2.72, "Nb–Ir": 2.75, "Hf–Ir": 2.77}, "neighbours": {"Hf": "12 Ir (4 at 2.77 and 8 at 2.80 Å) [cuboctahedron]", "Nb": "12 Ir (8 at 2.75 and 4 at 2.77 Å) [cuboctahedron]", "Ir1": "8 Ir at 2.77 Å, 2 Hf at 2.77 Å and 2 Nb at 2.77 Å [cuboctahedron]", "Ir2": "8 Ir (2 at 2.72, 4 at 2.77 and 2 at 2.82 Å), 2 Nb at 2.75 Å and 2 Hf at 2.80 Å [cuboctahedron]"}, "shortest_distances_of_other_pairs_Å": {"Hf–Hf": 3.92, "Nb–Nb": 3.92, "Hf–Nb": 3.92}, "lowest_mixture_of_other_formulas": [{"formula": "HfIr3", "space_group": "Pm-3m", "share_of_atoms": 0.5, "formation_energy_eV_per_atom": -0.848, "structure_is_from": "the Materials Project"}, {"formula": "NbIr3", "space_group": "P6_3/mmc", "share_of_atoms": 0.5, "formation_energy_eV_per_atom": -0.687, "structure_is_by_analogy": true}], "energy_above_that_mixture_meV_per_atom": -12}, "structure": {"cell": {"a": 5.547, "c": 3.915}, "sites": [["Hf", "1a", 0, 0, 0], ["Nb", "1c", 0.5, 0.5, 0], ["Ir", "2f", 0, 0.5, 0], ["Ir", "4k", 0.2544, 0.2544, 0.5]], "relaxed_in": "r²SCAN", "before_relaxation": {"source": "a calculated one from the Alexandria database", "space_group": "P4/mmm", "cell": {"a": 5.59, "c": 3.931}, "sites": [["Hf", "1a", 0, 0, 0], ["Nb", "1c", 0.5, 0.5, 0], ["Ir", "2f", 0, 0.5, 0], ["Ir", "4k", 0.2535, 0.2535, 0.5]]}}, "notes_on_the_results": {"notes": ["The NbIr₃ in the mixture lies 9 meV per atom below a measured form, which is in space group Pm-3m (COD 1538111).", "The relaxed crystal is itself among the listed phases, one from Alexandria.", "No lower state came from starting with parallel spins."]}, "run_times": {"relaxation_and_ground_state": ["The learned potential PET-MAD, first guess at the structure, which DFT may not use (8 atoms): 9 s on 4 vCPUs (Intel Xeon).", "r²SCAN single point, 5 runs (8 atoms): from 8 s (300 k-points, light settings) to 17 s (300 k-points, spin-polarised, light settings) on 4 vCPUs (AMD EPYC), summing to 60 s.", "r²SCAN relaxation (8 atoms, 300 k-points, 5 steps): 17 s on 4 vCPUs (AMD EPYC).", "r²SCAN single point with band energies (8 atoms, 350 k-points, bands at 194 k-points): 20 s on 4 vCPUs (AMD EPYC).", "r²SCAN single point with density of states (8 atoms, 250 k-points, 2,000-point k-mesh for the density of states): 21 s on 4 vCPUs (AMD EPYC).", "r²SCAN+SOC single point with density of states (8 atoms, 250 k-points, 2,000-point k-mesh for the density of states): 26 s on 16 vCPUs (AMD EPYC).", "Together these used 15 vCPU-minutes."]}}